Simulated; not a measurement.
{"formula": "Au3In2Ge", "space_group": "Cmc2_1", "property": "optical response and colour of a metal", "method": {"name": "r²SCAN", "program": "dft", "known_error": "In our tests on 21 metals, its reflectance near 633 nm missed the measured one by 4 percentage points in the median, but by 19 to 28 in copper, TiN and AuAl₂, and in an earlier test by 38 in VN."}, "notes": ["The spectrum is that of independent particles, without local fields or spin–orbit coupling. The free electrons' damping isn't calculated, but taken as 0.1 eV. The transitions between bands are smeared by 0.1 eV, and their lifetimes, which would smooth peaks and dips, are left out.", "A reflectance is a flat surface's at normal incidence, and the colour is that of its mirror reflection in daylight. They and ε are means over polarisations. The film is free-standing and has that mean ε, and the sunlight is AM1.5G. The sphere is far smaller than the wavelength, and a value for a range is a mean over photon energy.", "r²SCAN puts the filled d bands of Au too high, so any transitions from them begin too low, in a true metal by some tenths of an eV.", "The lowest plasmon is taken as the first energy at which ε₁ rises through zero with an ε₂ under 2, or under 5 if that zero is sharp. The strongest peak of energy loss can lie far higher. Over 8 eV ε₁ often grazes zero, so the plasmon can be many eV wide, and another zero could have counted. Its energy hasn't been tested against measurement."], "values": {"unscreened_plasma_energy_of_free_electrons_eV": 6.23, "least_unscreened_plasma_energy_over_polarisations_eV": 5.66, "polarisation_of_plasmon_and_onset": "along a", "lowest_plasmon_eV": 10.4, "interband_onset_eV": null, "reflectance_percent": {"450 nm": 80, "550 nm": 80, "633 nm": 81, "650 nm": 81}, "permittivity_at_633_nm": {"ε1": -27, "ε2": 20}, "interband_ε2": {"0.5 eV": 149, "0.75 eV": 101, "1 eV": 71, "1.25 eV": 48, "1.5 eV": 32, "2 eV": 19, "3 eV": 6.7, "5 eV": 3.7}, "plasmonic_quality_−ε1/ε2_at_633_nm": 1.4, "colour_CIELAB": {"L*": 92, "a*": 0, "b*": 0, "C*": 0}, "sunlight_absorbed_by_an_opaque_piece_percent": 18, "daylight_through_a_10_nm_film_percent": 18, "width_of_hyperbolic_range_eV": 0.0, "absorption_of_a_small_sphere_in_water_um2_per_um3": {"400 to 700 nm": 8.9, "700 to 1350 nm": 1.9}, "mean_interband_ε2_from_800_to_2500_nm": 74}, "structure": {"cell": {"a": 15.908, "b": 5.654, "c": 5.61}, "sites": [["Au", "4a", 0, 0.2307, 0], ["Au", "8b", 0.1448, 0.2259, 0.3451], ["In", "8b", 0.1777, 0.2717, 0.8461], ["Ge", "4a", 0, 0.3007, 0.537]], "relaxed_in": "r²SCAN", "starting_structure": "a calculated one from the Alexandria database"}, "ground_state": {"method": "r²SCAN", "program": "dft", "energy_above_hull_meV_per_atom": 94, "magnetic_order": "none"}, "notes_on_the_results": {"notes": ["The free electrons' plasma energy is 6.23 eV (6.7 along a, 6.3 along b and 5.7 along c). The plasmon is given for light polarised along a, where the crystal conducts best. With the transitions between bands, the lowest plasmon lies at 10.40 eV, where that polarisation's ε₁ rises through zero and ε₂, with the free electrons' part, is 1.4.", "For light polarised along a, the ε₂ of the transitions between bands is already over 1 at 0.3 eV, the lowest energy that is looked at, so no onset is given. A clear window, in which it stays under 1 just above the plasmon, is looked for only where the plasmon lies under 5 eV.", "At 633 nm, by axis, ε is −34 + 13i along a, −21 + 23i along b and −26 + 22i along c. Depending on the polarisation, it reflects 88% along a, 75% along b and 79% along c, a contrast of 13 points.", "The absorption of a small sphere of it in water has no strong, clear peak between 0.5 and 5 eV, but rises to 136 μm² per μm³ by 5 eV. The sphere's plasmon needs ε₁ near −3.5 and a small ε₂."]}, "run_times": {"this_property": ["r²SCAN single point with independent-particle optics (12 atoms, 240 k-points, 120-point k-mesh for the optics, 171 bands, k·p interpolation between the k-points): 1.8 min on 4 vCPUs (Intel Xeon)."]}}